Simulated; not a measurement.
{"formula": "CePdIn", "space_group": "P-62m", "property": "Bader charges", "method": {"name": "r²SCAN, with Bader's analysis of the density", "program": "our DFT code", "known_error": "In our tests on over 100 crystals, our DFT code's and VASP's mean charges of an element differed by 0.01 e in the median, and by about 0.3 e at most, in perchlorates, where our DFT code's match a calculation with all the electrons."}, "notes": ["Sites are numbered by element in the order of the structure's list, and are given only where an element's atoms differ by 0.05 e or more.", "A Bader charge is not an oxidation state: in a salt it's usually smaller, and in an alloy it also counts how the atoms share the space.", "Our own script averages the atoms' charges, and gives any maximum of the density on a bond between two like atoms of a non-metal or metalloid to those atoms.", "Electrons between the atoms, as in an electride, count as an atom's unless the density has a maximum there.", "The remaining notes are on the crystal's structure and ground state.", "r²SCAN leaves the 4f electron of trivalent Ce at the Fermi level, which can make an insulator a metal. A partly filled 4f shell has several states in r²SCAN, and a calculation can end in one that is up to 0.1 eV per atom above the lowest.", "r²SCAN can give a metal moments that are too large, or that the real one lacks, and can choose the wrong order."], "caution": "The crystal's structure or ground state is in some doubt; see the notes after the results.", "structure": {"cell": {"a": 7.78, "c": 4.019}, "sites": [["Ce", "3f", 0.414, 0, 0], ["Pd", "1a", 0, 0, 0], ["Pd", "2d", "1/3", "2/3", 0.5], ["In", "3g", 0.7498, 0, 0.5]], "relaxed_in": "r²SCAN", "starting_structure": "a measured one from the Crystallography Open Database"}, "values": {"mean_charges_e": {"Ce": 1.41, "Pd": -1.23, "In": -0.18}, "charges_of_unlike_sites_e": {"Pd1": -1.08, "Pd2": -1.31}, "mean_basin_volumes_Å3": {"Ce": 21.8, "Pd": 24.5, "In": 23.9}}, "ground_state": {"method": "r²SCAN", "program": "our DFT code", "energy_above_hull_meV_per_atom": 0, "magnetic_order": "antiferromagnetic", "kind_of_order_is_decided_in_this_method": false}, "notes_on_the_results": {"notes": ["The remaining notes are on the crystal's structure and ground state.", "Learned potentials relaxed some other structures of this formula and put them higher, and DFT didn't calculate them, so one may still be lower.", "The magnetic order is undecided, since the lowest states are too close to rank with confidence."]}, "run_times": {"this_property": ["Our DFT code, r²SCAN single point with Bader charges (18 atoms, 7×7×7 k-mesh, spin-polarised): 3.9 min on 16 vCPUs (AMD EPYC)."]}}